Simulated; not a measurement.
{"formula": "LiCl3", "space_group": "P2_1/m", "property": "band gap", "method": {"name": "HSE06, without phonons or spin–orbit coupling, but for the values that name the coupling", "program": "dft", "known_error": "In our tests on 150 semiconductors to which it gave 1 to 4 eV, HSE06 missed the measured gap by 0.3 eV on average, and was up to about 1 eV too narrow in ionic ones."}, "notes": ["HSE06's band edges were sought on its k-mesh, at points where the ground state's bands lie at or near their edges, and where its own levels pointed to a narrower gap. So a place that symmetry doesn't fix is usually taken from those bands, and is only rough.", "Coordinates of k are in the reciprocal axes of the conventional cell."], "caution": "The crystal's structure or ground state is in some doubt; see the notes after the results.", "values": {"band_gap_eV": 3.53, "gap_type": "indirect", "valence_top_at": "Γ", "conduction_bottom_at": "near k = (0.28, 0, 0.26)", "least_direct_gap_eV": 3.56, "least_direct_gap_at": "near k = (0.22, 0, 0.33)", "band_gap_with_spin_orbit_eV": 3.53}, "structure": {"cell": {"a": 4.804, "b": 3.797, "c": 10.077, "beta": 105.31}, "sites": [["Li", "2e", 0.2166, 0.25, 0.446], ["Cl", "2e", 0.2453, 0.25, 0.9138], ["Cl", "2e", 0.6962, 0.25, 0.4029], ["Cl", "2e", 0.8488, 0.25, 0.7847]], "relaxed_in": "r²SCAN+rVV10", "starting_structure": "a calculated one from the Alexandria database"}, "ground_state": {"method": "r²SCAN+rVV10", "program": "dft", "energy_above_hull_meV_per_atom": 57, "band_gap_eV": 2.33, "magnetic_order": "none"}, "notes_on_the_results": {"notes": ["Spin–orbit coupling doesn't change the gap in r²SCAN on this structure, and so is taken not to change HSE06's.", "The remaining notes are on the crystal's structure and ground state.", "The crystal's relaxation moved far from the starting structure."]}, "run_times": {"this_property": ["HSE06 single point with band energies (8 atoms, 60 k-points, bands at 9 k-points): 14 s on 16 vCPUs (Intel Xeon).", "r²SCAN single point, 2 runs (8 atoms): 10 s (48 k-points) and 18 s (216 k-points) on 4 vCPUs (Intel Xeon).", "r²SCAN single point with band energies, 4 runs (8 atoms, 48 k-points): from 7 s (bands at 11 k-points) to 10 s (bands at 116 k-points) on 4 vCPUs (Intel Xeon), summing to 33 s.", "r²SCAN+SOC single point with band energies (8 atoms, 48 k-points, with a search for the band edges over many further k-points): 8 s on 16 vCPUs (Intel Xeon).", "Together these used 9.9 vCPU-minutes.", "Of these, the runs added for a study of the band edges with spin–orbit coupling (methods run: r²SCAN, r²SCAN+SOC) used 6.2 vCPU-minutes.", "A calculation may also rest on runs that weren't added for it."]}}